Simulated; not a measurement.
{"formula": "CrPt9Zn2", "space_group": "P4/mmm", "property": "electric field gradients and quadrupole couplings", "method": {"name": "r²SCAN", "program": "dft", "known_error": "These runs use the DFT code's usual PAW data, as the ground state did."}, "notes": ["The gradients are for atoms at rest. Vzz is the tensor's principal value of largest size. A coupling is the size of eQVzz/h, for the isotope's tabulated quadrupole moment Q (Stone, IAEA, INDC(NDS)-0833, 2021). A site's number counts its element's sites in the structure's order.", "Spin–orbit coupling is left out, which can move the gradients at and beside Pt. In our tests it moved some heavy elements' by next to nothing, and Bi's in Bi₂Se₃ by over half.", "The remaining notes are on the crystal's structure and ground state.", "r²SCAN can give a metal moments that are too large, or that the real one lacks, and can choose the wrong order."], "caution": "Some of these results are doubtful; see the notes after them.", "structure": {"cell": {"a": 3.909, "c": 11.597}, "sites": [["Cr", "1a", 0, 0, 0], ["Pt", "1c", 0.5, 0.5, 0], ["Pt", "2e", 0, 0.5, 0.5], ["Pt", "2h", 0.5, 0.5, 0.3327], ["Pt", "4i", 0, 0.5, 0.1649], ["Zn", "2g", 0, 0, 0.3356]], "relaxed_in": "r²SCAN", "starting_structure": "a calculated one from the Alexandria database"}, "values": {"sites": {"Cr": {"Vzz_1e21_V_per_m2": 2.08, "asymmetry": 0.26, "isotope": "53Cr", "quadrupole_coupling_size_MHz": 7.56, "highest_NQR_line_MHz": 3.82}, "Pt1": {"Vzz_1e21_V_per_m2": -3.66, "asymmetry": 0.73, "Vzz_axis": "along c"}, "Pt2": {"Vzz_1e21_V_per_m2": -8.46, "asymmetry": 0.08, "Vzz_axis": "at right angles to c"}, "Pt3": {"Vzz_1e21_V_per_m2": -6.51, "asymmetry": 0.08, "Vzz_axis": "along c"}, "Pt4": {"Vzz_1e21_V_per_m2": -6.77, "asymmetry": 0.21, "Vzz_axis": "at right angles to c"}, "Zn": {"Vzz_1e21_V_per_m2": 0.12, "asymmetry": 0.59, "isotope": "67Zn", "quadrupole_coupling_size_MHz": 0.367, "highest_NQR_line_MHz": 0.104}}}, "ground_state": {"method": "r²SCAN", "program": "dft", "energy_above_hull_meV_per_atom": 0, "magnetic_order": "antiferromagnetic"}, "notes_on_the_results": {"notes": ["By Löwdin's projections in the DFT code, Pt2's d orbitals hold 9.06 electrons, and dxy + dx²−y² − (dxz + dyz)/2 − dz² is +0.12, with z along the axis of Vzz; Pt3's d orbitals hold 9.05 electrons, and dxy + dx²−y² − (dxz + dyz)/2 − dz² is +0.12, with z along the axis of Vzz; Pt4's d orbitals hold 9.00 electrons, and dxy + dx²−y² − (dxz + dyz)/2 − dz² is +0.08, with z along the axis of Vzz. These counts move charge from anions to cations, so they compare only between sites with like neighbours, and to about 0.03 electron. A positive imbalance makes Vzz more positive, but uneven p orbitals, which aren't counted, often outweigh it.", "The gradient at Pt1, Pt2, Pt3 and Pt4 is what is left of large parts that cancel.", "At Cr and Zn, a coarser mesh of k-points may change the gradient by up to a quarter, or by 0.04 × 10²¹ V/m² where it is small.", "We haven't compared a gradient at Pt1, Pt2, Pt3 and Pt4 with measurement, so the known error doesn't cover it.", "The gradients are those of the magnetic state, whose order, uneven filling of the orbitals or slight distortion can give a site a gradient or an asymmetry that the structure's symmetry forbids. Where it makes a site's atoms differ, the largest is given. Vzz runs from −8.46 to −8.12 at Pt2. An NQR line leaves out the hyperfine field of that order, which would split it."]}, "run_times": {"this_property": ["r²SCAN single point with electric field gradients (24 atoms, 528 k-points, spin-polarised): 5.7 min on 16 vCPUs (Intel Xeon).", "r²SCAN single point with electric field gradients on a coarser k-mesh as a check (24 atoms, 270 k-points, spin-polarised): 5.3 min on 16 vCPUs (Intel Xeon).", "r²SCAN single point (24 atoms, 300 k-points, spin-polarised): 73 s on 16 vCPUs (AMD EPYC).", "Together these used 3.3 vCPU-hours."]}}